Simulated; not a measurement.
{"formula": "Sr2MnS2F2", "space_group": "P-4m2", "property": "magnetic ordering temperature, exchange couplings and magnons", "method": {"name": "r²SCAN linear response, with a classical Monte Carlo", "program": "The DFT code and UppASD 6.0.2", "known_error": "On insulators it came within a fifth of the measured ordering temperature for 10 of 16 in our first test, but within a quarter for only 3 of 11 in a second, where it gave 0.5 to 5 times the measured one."}, "notes": ["The spins are turned slightly, with all the electrons free to relax, and the energy is mapped on E = −Σ J e·e over pairs of unit vectors, so a positive J favours parallel spins.", "The magnons are from linear spin-wave theory without anisotropy.", "The response is on a k-mesh of 64 points, with 152 empty bands and a smearing of 0.05 eV.", "The Curie–Weiss temperature is much rougher than an ordering temperature, and can have the wrong sign where couplings compete.", "A coupling's neighbours are the number of such pairs that an atom of its first site has, on average.", "With the same couplings, quantum spins S would have mean-field and Curie–Weiss temperatures (S + 1)/S times as large as these classical ones.", "For Cr, Mn, Fe and Ni, r²SCAN's couplings are about 1.1 to 1.7 times too strong (judging by Alaei et al., arXiv:2504.15764). Classical spins order too low, which partly hides that in the temperature.", "The remaining notes are on the crystal's structure and ground state.", "r²SCAN can choose the wrong magnetic order, or give one to a crystal that really has none."], "caution": "Some of these results are doubtful; see the notes after them.", "structure": {"cell": {"a": 3.922, "c": 8.894}, "sites": [["Sr", "2g", 0, 0.5, 0.3348], ["Mn", "1a", 0, 0, 0], ["S", "2g", 0, 0.5, 0.8374], ["F", "1c", 0.5, 0.5, 0.5], ["F", "1d", 0, 0, 0.5]], "relaxed_in": "r²SCAN", "starting_structure": "a calculated one from the Open Quantum Materials Database"}, "values": {"neel_temperature_K": 190, "mean_field_temperature_K": 464, "curie_weiss_temperature_K": -466, "model_keeps_the_order": true, "magnon_bandwidth_meV": 50, "fastest_magnon_speed_km_per_s": 21, "slowest_magnon_speed_km_per_s": 0.77, "mean_spins_with_what_they_induce_μB": {"Mn": 4.84}, "chief_couplings": [{"pair": "Mn–Mn", "distance_Å": 3.92, "neighbours": 4, "spins": "opposed", "J_meV": -30.0}, {"pair": "Mn–Mn", "distance_Å": 5.55, "neighbours": 4, "spins": "parallel", "J_meV": 0.21}, {"pair": "Mn–Mn", "distance_Å": 7.84, "neighbours": 4, "spins": "parallel", "J_meV": -0.29}]}, "ground_state": {"method": "r²SCAN", "program": "dft", "energy_above_hull_meV_per_atom": 22, "magnetic_order": "antiferromagnetic"}, "notes_on_the_results": {"notes": ["In this calculation it is an insulator.", "All of one atom's couplings add up to: Mn +120 meV. In such a sum each counts as positive where it favours this order. The model fades them out between 7 and 14 Å, and each sum is of the faded ones, though the chief couplings are given whole. In the model, parallel spins lie 120 meV per spin above this order, with the structure held.", "In the model this order is stable against every small turn, so no spiral, canting or other order lies lower.", "In one direction its order has next to no stiffness, since its layers or chains are hardly coupled or since couplings cancel, and a lone layer or chain of such spins never quite orders. So the Monte Carlo's figure is only an estimate: the temperature at which the order spreads across the finite sample that was simulated, or across one of its layers. Whether and where the real crystal orders would depend on its anisotropy and on quantum fluctuations, which are left out.", "The remaining notes are on the crystal's structure and ground state.", "Without a U, the gap in r²SCAN of a compound with moments on an open d shell can be several times too narrow."]}, "run_times": {"this_property": ["r²SCAN single point (14 atoms, 75 k-points, spin-polarised, light settings): 7 s on 4 vCPUs (AMD EPYC).", "r²SCAN single point with exchange couplings (14 atoms, 64 k-points, spin-polarised): 74 s on 16 vCPUs (AMD EPYC).", "UppASD, classical Heisenberg Monte Carlo temperature scan with the model's ground state and spin waves (2 spins and 78 couplings per cell, supercells of some thousands of spins): 67 s on 16 vCPUs (AMD EPYC).", "Together these used 38 vCPU-minutes."]}}